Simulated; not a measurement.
{"film": "amorphous SnO₂", "guest": "Sn", "charge": "+4", "method": "Plane-wave PAW DFT in our DFT code, at Γ, in fixed periodic cells with one added atom of the guest. Many starts were proposed by a learned potential, and r²SCAN found every structure here, with a cutoff of 330 eV, coarse grids and a held total spin. Energies are single points at those structures, with a free spin and the program's search for lower electronic states, in r²SCAN, r²SCAN+rVV10 and PBEsol at 570 eV, and in HSE06 and DD-PBE0 at 510 eV. (The cutoffs are smooth, and the program's warnings quote their upper ends, 10% higher.) Another method may prefer another site, spin or path than r²SCAN's. DD-PBE0 is PBE0 with 1/ε∞ of exact exchange, here 0.23. A full shell with a wide gap was tested for a magnetic state only in r²SCAN. There is no spin–orbit coupling, and no thermal or zero-point term. A cell's highest filled and lowest empty Kohn–Sham levels are given where they lie at the guest, shifted for its images, which can put them outside the gap.", "cells": "The film is modelled by 6 periodic cells, with no surface, which were chosen from 8 for a low energy and a wide gap. First the learned potential PET-MAD-S 1.6 quenched them from the melt at a median rate of about 60 K/ps, with springs to keep hot anions from pairing. r²SCAN, in an earlier build of our DFT code, then aged each by keeping whichever of over 100 local disturbances lowered it, and r²SCAN+rVV10 relaxed it to zero stress. This record uses 2 of them.", "check_against_measurements": "This film and charge haven't been checked. In the method's main check, which it missed, singly charged ions' barriers in SiO₂ and As₂Se₃ were about a quarter too low. Six looser comparisons were from 56% too low to 31% too high, and four disputed or doubtful measurements were missed by factors of 2 to 9.", "known_errors": "Cells' barriers scatter by a median 21% of their mean. A missed chain leaves a barrier too high, and a missed site too low. Searched twice as hard from another seed, 11 barriers under 2.8 eV moved by a mean of 7% (37% at worst). Higher ones are usually too high: 11 moved by a mean of 12% (39% at worst), mostly downwards. The RPA, at r²SCAN's structures, differed from 113 full shells' barriers by a mean of 4%, and VASP's r²SCAN from 14 barriers by 1%. In cells four times as large, 9 barriers at charge +1 moved by a mean of 1.4%, and 3 other saddles weren't found again. Real films have rarer and deeper traps, and other defects, than a few small cells do.", "film_alone": {"atoms_in_a_cell": {"O": 70, "Sn": 35}, "density_g_per_cm3": 6.86, "r²SCAN_permittivity_at_Γ_as_a_median_of_three_cells": {"static": 14.66, "optical": 4.26}, "gap_at_Γ_eV": {"r²SCAN": 1.22, "r²SCAN+rVV10": 1.19, "PBEsol": 0.62, "HSE06": 2.26, "DD-PBE0": 2.8}}, "definitions": "A cell's barrier is the highest top on the lowest chain of hops found that takes the guest from its lowest site to a site at least 10 Å away, and counts from the lowest site. The search, in r²SCAN, pulled the guest from the low sites in many directions, ran elastic bands between some of them, converged the saddles that mattered, and relaxed to both sides of each. The other methods were run only at the first site and r²SCAN's one or two highest tops, so they can miss their own highest. It's that atom's own barrier, with no field and no other defect. The charge is the whole cell's, and the barrier has no correction for its images. The film's strain energy is that of its atoms as they stand, with the guest taken away, over the untouched film. Its lasting change compares the last site with the first, each emptied and relaxed. Two of the film's atoms count as bonded up to 0.33 Å over their covalent radii's sum, unless both are Si, Ge, B or P and they share two or more N, O or C neighbours. A bond is listed as broken or made only if their distance also changes by over 0.5 Å, and a metal's contacts with metals, Si or Ge aren't listed.", "this_charge's_mean_energy_over_the_stablest_at_mid-gap_eV": {"r²SCAN": 0.0, "HSE06": 0.0}, "mean_barrier_eV": {"r²SCAN": 5.7, "r²SCAN+rVV10": 5.65, "PBEsol": 5.0, "HSE06": 5.84, "DD-PBE0": 5.8}, "methods_spread_percent_of_r²SCAN's": 15, "methods_agree_on_the_cells'_order": true, "rates": {"about": "log₁₀ of the rate a second of such a move, from each method's mean barrier, with an assumed prefactor of 10¹³ a second, no field, and the film and the charge unchanged. An error of 0.2 eV is 1.5 powers of ten at 400 °C.", "100 °C": {"r²SCAN": -64.0, "r²SCAN+rVV10": -63.3, "PBEsol": -54.5, "HSE06": -65.9, "DD-PBE0": -65.3, "r²SCAN's_slowest_and_fastest_cells": [-81.2, -46.8]}, "400 °C": {"r²SCAN": -29.7, "r²SCAN+rVV10": -29.3, "PBEsol": -24.4, "HSE06": -30.7, "DD-PBE0": -30.4, "r²SCAN's_slowest_and_fastest_cells": [-39.2, -20.2]}}, "by_cell": {"cell 1": {"search": "9 paths that a learned potential proposed, 251 pulls and 8 bands met 194 sites and 47 converged saddles, in 13,441 force calls, of which the last 5,681 gained little or nothing.", "barrier_eV": {"r²SCAN": 4.43, "r²SCAN+rVV10": 4.39, "PBEsol": 3.95, "HSE06": 4.46, "DD-PBE0": 4.44}, "r²SCAN": {"lowest_site": {"film's_bonds_changed": {"broken": {"Sn–O": 24}, "made": {"Sn–O": 26}}, "neighbours_Å": "O 1.95, O 2.00, O 2.03, O 2.17, O 2.17, O 2.38", "guest's_Bader_charge_e": 2.59, "cell's_moment_μB": 0, "film's_strain_energy_eV": 6.05, "atoms_within_3.6_Å_of_the_guest_xyz": "O -0.32 -1.88 -0.38; O 0.56 1.27 -1.43; O 1.12 1.25 1.15; O -1.31 -0.52 1.66; O -2.04 0.22 -0.71; O 2.19 -0.92 -0.03; Sn 2.12 2.16 -0.35; Sn -1.30 -2.62 1.22; O 0.64 -2.79 1.92; Sn -3.41 -0.25 0.73; O 0.92 -0.28 3.41"}, "highest_top": {"distance_from_the_lowest_site_Å": 7.9, "film's_bonds_changed_since_then": {"broken": {"Sn–O": 25}, "made": {"Sn–O": 23}}, "neighbours_Å": "O 1.92, O 2.00, O 2.03, O 2.04, O 2.26", "guest's_Bader_charge_e": 2.45, "cell's_moment_μB": 0, "film's_strain_energy_eV": 7.58, "atoms_within_3.6_Å_of_the_guest_xyz": "O -1.14 -0.29 -1.52; O 0.90 -1.63 0.73; O 0.91 1.38 1.19; O -1.28 -0.42 1.53; O 2.20 0.08 -0.49; Sn -0.82 1.25 2.60; Sn 1.85 -2.15 -1.01; O -0.32 2.56 -1.63; O -1.26 2.59 1.04; Sn -0.06 -1.87 2.56; Sn 0.45 3.24 0.17; Sn 2.94 0.43 1.43; O 0.67 -0.14 3.28; O 0.16 -2.73 -1.98; Sn -1.55 1.21 -2.84; O 2.19 -0.97 -2.68"}, "hops": [{"top_eV": 0.84, "neighbours_at_the_top_Å": "O 1.96, O 1.98, O 2.02, O 2.11, O 2.21, O 2.40, O 2.51", "next_site_eV": 0.44, "neighbours_there_Å": "O 2.00, O 2.03, O 2.06, O 2.10, O 2.12, O 2.13", "guest_moves_Å": 2.1, "film's_largest_move_Å": 1.6, "lesser_sites_passed": 8}, {"top_eV": 2.18, "neighbours_at_the_top_Å": "O 1.99, O 2.02, O 2.04, O 2.06, O 2.12, O 2.57", "next_site_eV": 0.86, "neighbours_there_Å": "O 2.05, O 2.06, O 2.07, O 2.11, O 2.12, O 2.13, O 2.54", "guest_moves_Å": 1.7, "film's_largest_move_Å": 1.3, "lesser_sites_passed": 1}, {"top_eV": 1.8, "neighbours_at_the_top_Å": "O 1.99, O 2.02, O 2.02, O 2.05, O 2.13, O 2.56", "next_site_eV": 0.35, "neighbours_there_Å": "O 1.96, O 2.03, O 2.04, O 2.06, O 2.08, O 2.12", "guest_moves_Å": 1.9, "film's_largest_move_Å": 1.3, "lesser_sites_passed": 3}, {"top_eV": 1.48, "neighbours_at_the_top_Å": "O 1.96, O 1.96, O 2.00, O 2.08, O 2.44, O 2.54", "next_site_eV": 0.64, "neighbours_there_Å": "O 2.00, O 2.03, O 2.04, O 2.04, O 2.10", "guest_moves_Å": 2.9, "film's_largest_move_Å": 1.1, "lesser_sites_passed": 6}, {"top_eV": 4.43, "neighbours_at_the_top_Å": "O 1.92, O 2.00, O 2.03, O 2.04, O 2.26", "next_site_eV": 3.04, "neighbours_there_Å": "O 2.00, O 2.05, O 2.09, O 2.12, O 2.12, O 2.19", "guest_moves_Å": 3.1, "film's_largest_move_Å": 2.0, "lesser_sites_passed": 5}, {"top_eV": 3.92, "neighbours_at_the_top_Å": "O 1.99, O 1.99, O 2.03, O 2.04, O 2.57", "next_site_eV": 2.21, "neighbours_there_Å": "O 1.99, O 2.02, O 2.02, O 2.08, O 2.11, O 2.54", "guest_moves_Å": 2.0, "film's_largest_move_Å": 1.6, "lesser_sites_passed": 1}], "film's_bonds_changed_at_the_end": {"broken": {"Sn–O": 33}, "made": {"Sn–O": 30}}, "lasting_change_in_the_film_eV": -1.58}}, "cell 2": {"search": "10 paths that a learned potential proposed, 456 pulls and 18 bands met 357 sites and 67 converged saddles, in 25,723 force calls, of which the last 5,363 gained little or nothing. It had gone on from a lower site that was found after it first ended.", "barrier_eV": {"r²SCAN+rVV10": 6.9, "PBEsol": 6.04, "HSE06": 7.22, "DD-PBE0": 7.17}, "r²SCAN": {"lowest_site": {"film's_bonds_changed": {"broken": {"Sn–O": 33}, "made": {"Sn–O": 26}}, "neighbours_Å": "O 1.98, O 2.00, O 2.02, O 2.04, O 2.06, O 2.08", "guest's_Bader_charge_e": 2.66, "cell's_moment_μB": 0, "film's_strain_energy_eV": 6.13, "atoms_within_3.6_Å_of_the_guest_xyz": "O -1.61 1.13 -0.24; O 1.26 -1.11 1.07; O 1.45 1.01 -0.97; O 0.03 -1.50 -1.38; O 0.54 1.28 1.51; O -1.38 -1.35 0.78; Sn 2.37 0.26 2.06; Sn -1.21 -2.89 -0.52; Sn -1.80 -1.15 2.78; Sn 1.90 2.94 -0.33; Sn -1.68 2.76 -1.40; O 3.45 -0.78 -0.07; O -1.77 0.79 2.98"}, "highest_top": {"distance_from_the_lowest_site_Å": 7.4, "film's_bonds_changed_since_then": {"broken": {"Sn–O": 21}, "made": {"Sn–O": 27}}, "neighbours_Å": "O 1.96, O 1.99, O 2.02, O 2.04, O 2.12, O 2.58", "guest's_Bader_charge_e": 2.56, "cell's_moment_μB": 0, "film's_strain_energy_eV": 9.4, "atoms_within_3.6_Å_of_the_guest_xyz": "O 0.11 0.05 1.95; O -1.77 0.69 -0.58; O 1.85 -0.78 0.24; O -0.07 -1.28 -1.59; O 0.57 1.41 -1.47; O -1.01 -2.36 0.24; O 1.93 1.96 0.93; O -0.70 2.69 0.87; Sn 1.29 -2.63 -0.46; Sn -1.13 2.50 -1.34; Sn 0.49 1.98 2.48; Sn 1.75 -1.23 2.47; Sn -0.36 -0.25 -3.29; O 0.91 -2.80 1.60; Sn -2.14 -2.44 -1.46"}, "hops": [{"top_eV": 6.6, "top_is": "the highest point of a pull or a band, as no saddle converged", "neighbours_at_the_top_Å": "O 1.91, O 2.00, O 2.09, O 2.12, O 2.23", "next_site_eV": 3.61, "neighbours_there_Å": "O 1.98, O 2.00, O 2.05, O 2.18, O 2.24, O 2.24", "guest_moves_Å": 3.4, "film's_largest_move_Å": 1.7, "lesser_sites_passed": 2}, {"top_eV": 6.68, "neighbours_at_the_top_Å": "O 1.94, O 1.97, O 1.98, O 2.02, O 2.46, O 2.58", "next_site_eV": 4.93, "neighbours_there_Å": "O 1.98, O 2.06, O 2.08, O 2.09, O 2.10, O 2.14", "guest_moves_Å": 3.8, "film's_largest_move_Å": 1.4, "lesser_sites_passed": 5}, {"neighbours_at_the_top_Å": "O 1.96, O 1.99, O 2.02, O 2.04, O 2.12, O 2.58", "next_site_eV": 3.72, "neighbours_there_Å": "O 2.01, O 2.03, O 2.04, O 2.10, O 2.12, O 2.13", "guest_moves_Å": 2.7, "film's_largest_move_Å": 2.5, "lesser_sites_passed": 6}, {"top_eV": 4.56, "neighbours_at_the_top_Å": "O 1.99, O 2.00, O 2.01, O 2.07, O 2.14", "next_site_eV": 2.63, "neighbours_there_Å": "O 1.99, O 2.00, O 2.01, O 2.03, O 2.21", "guest_moves_Å": 1.1, "film's_largest_move_Å": 1.7, "lesser_sites_passed": 4}, {"top_eV": 5.39, "neighbours_at_the_top_Å": "O 1.91, O 1.96, O 1.98, O 2.17, O 2.26", "next_site_eV": 3.71, "neighbours_there_Å": "O 1.99, O 2.02, O 2.02, O 2.04, O 2.10, O 2.39", "guest_moves_Å": 3.0, "film's_largest_move_Å": 1.4, "lesser_sites_passed": 4}, {"top_eV": 4.86, "neighbours_at_the_top_Å": "O 1.97, O 2.00, O 2.02, O 2.05, O 2.31", "next_site_eV": 4.71, "neighbours_there_Å": "O 1.96, O 1.99, O 2.05, O 2.07, O 2.10, O 2.24", "guest_moves_Å": 1.3, "film's_largest_move_Å": 1.3, "lesser_sites_passed": 1}], "film's_bonds_changed_at_the_end": {"broken": {"Sn–O": 48}, "made": {"Sn–O": 50}}, "lasting_change_in_the_film_eV": 1.81}}}, "doubts": ["Some of these results are doubtful; see the notes after them."], "notes_on_the_results": {"doubts": ["In the single step over the highest top in cell 1, one of the film's atoms moves 0.7 Å, and the guest only 0.2 Å. That may be what frees the guest, or a lower chain may avoid it.", "In cell 2 the guest leaves the film damaged, so a lower way probably exists, which may be a collective one."]}, "run_times": ["further relaxations at one charge, in r²SCAN at the searches' cutoff, in our DFT code, 2 runs (106 atoms): 77 to 83 s each on one H100.", "a stretch of the search for hops, in r²SCAN at the searches' cutoff, in our DFT code, 6 runs (106 atoms): 326 to 1,157 s each on one H100.", "searches for saddles and their ends with a learned potential, and not DFT, 6 runs (106 atoms): 326 to 855 s each on one shared H100.", "saddles from proposed paths, in r²SCAN at the searches' cutoff, in our DFT code, 3 runs (106 atoms): 133 to 206 s each on one H100.", "bands that could complete a lower chain, in r²SCAN at the searches' cutoff, in our DFT code, 2 runs (106 atoms): 16 to 46 s each on one H100.", "single points in r²SCAN, with the search for lower states, in our DFT code, 9 runs (105 to 106 atoms): 100 to 646 s each on 8 vCPUs (AMD EPYC 9755).", "single points in r²SCAN, then r²SCAN+rVV10, then PBEsol, with the search for lower states, in our DFT code, 4 runs (106 atoms): 139 to 201 s each on 8 vCPUs (AMD EPYC 9755).", "single points in HSE06, then DD-PBE0, with the search for lower states, in our DFT code, 4 runs (106 atoms): 26 to 34 s each on one H100.", "relaxations of the film with the guest taken out, in r²SCAN at the searches' cutoff, in our DFT code, 3 runs (105 atoms): 338 to 886 s each on 4 vCPUs (AMD EPYC 9755)."]}